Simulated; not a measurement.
{"subject": "A step of wet etching: the Si–N bond of SiH(NH₂)₂–NHSiH₃, attacked in water by H₃PO₄, with 3 further water molecules", "context": "The cluster is a free molecule that stands for one site of hydrogen-rich nitride or polysilazane, with no lattice to hold it. The etchant is met in hot phosphoric acid. Clusters and etchants are crossed systematically, so this needn't be a workable etch, and one step's rate isn't a film's etch rate.", "cluster_smiles": "N[SiH:1](N)[NH:2][SiH3]", "etchant_smiles": "[OH:3]P(O)(O)=O", "numbered_atoms": "1 is the centre, 2 leaves it, and 3 or an atom like it attacks. Protons on N, O, S and halogens are free to move, so the names are of the starting forms.", "total_charge": 0, "method": {"search": "A learned potential (OrbMol-v2), with a correction for the solvent that we fitted to DFT, searched at random for the complexes, intermediates and saddles, with protons passing directly or by way of the other molecules. It kept only paths on which the named etchant breaks the named bond, though a water may bind the centre too, and which leave the cluster's other bonds whole. So an attack by another of the molecules, on another bond or on a capping group may be faster. Most of that search ran on a quicker network that we taught to copy the potential, which then refined the lowest. All structures are closed shells, so no path by way of radicals, or of the solid's own electrons and holes, was searched.", "structures_and_vibrations": "B3LYP-D4 in PySCF, in a C-PCM continuum of water with SMD's radii (but at least 2 Å for metals), then converged the lowest candidates, followed each saddle downhill to both its ends by relaxations in short steps, and gave the vibrations, by differences of its forces. Its basis is def2-SVP on H to F, and def2-TZVP on heavier atoms without the main groups' f functions, with diffuse functions on N, chalcogens and halogens. Every structure, vibration and energy here is from DFT or beyond. ", "energies": "Final energies are single points by PySCF, in the def2-TZVPD basis with density fitting, in SMD's continuum of water at 25 °C, with SMD18's radii for Br and I and at least 2 Å for each metal. Elements past Kr have def2's scalar-relativistic core potentials, and there is no other relativity, no spin–orbit coupling and no counterpoise correction. The second continuum is C-PCM, with 1.2 times the van der Waals radii (1.32 Å for H, and at least 2.4 Å for metals) and no surface tensions. The values in a vacuum are on the same structures. There most ions with two or more negative charges don't bind their last electrons, which only the basis holds in. CCSD(T) is a composite estimate of its basis limit in a vacuum, with ωB97M-V's solvation energy added: Hartree–Fock in quadruple zeta, MP2's correlation extrapolated from triple and quadruple zeta (both by PySCF), and Psi4's DLPNO-CCSD(T) less its local MP2 in triple zeta, with its normal cut-offs, but for a tight one on pairs and looser ones on triples. The bases are jun-cc-pV(n+d)Z for H, B to F and Al to Cl, cc-pwCVnZ for the d block, and aug-cc-pwCVnZ less its highest diffuse shell for the heavier p block, with core potentials from Cu on. The d block's outer cores and the heavier p block's d shells are correlated, and other cores are frozen. On 14 small reactions of ours, the local approximation was 0.014 eV (0.6% of their mean size) from canonical CCSD(T) on average, and at most 0.04 eV (3%), and bound every complex a little too weakly.", "charges_and_bond_orders": "Charges, Wiberg's bond orders (both in intrinsic atomic orbitals) and frontier levels are ωB97M-V's in SMD. Atoms are numbered by their lines in that point's own structure, and angles are in degrees.", "free_energies": "A free energy adds to each method's energy the zero-point and thermal terms of a rigid rotor and harmonic oscillator, with Grimme's free-rotor entropy for soft modes, at 1 mol/L. Each state is the lowest arrangement that was found for it, with no symmetry number or entropy of conformers, so values are for one bond. Changes of conformer and of hydrogen bonds, the moves of protons away from an intermediate's centre or within the reactants' and products' complexes, and a metal's uptake of water are all taken to be fast.", "barriers_and_rates": "The barrier is the largest rise in free energy along the path, from the separate reactants, their complex, or any intermediate that is reached before that rise's top. B3LYP-D4, with estimated thermal terms, judges which minima off the path are so reached. But where such a minimum seemed deep enough to raise the barrier, and its way in lay within about 30 kJ/mol of that top, ωB97M-V at 25 °C settles it for all methods. Every method's barrier is along the path that is lowest by ωB97M-V, which needn't be its own lowest. Rates are Eyring's, with no tunnelling or recrossing. The continuum is that of pure water at 25 °C at every temperature, which is a rough stand-in for a hot or concentrated bath, and its own entropy is counted in the energy. Bringing molecules together costs a gas's entropy here, so a barrier from the separate reactants probably grows too fast with temperature, by roughly 15 kJ/mol in 100 K, and these rates give no reliable activation energy."}, "known_errors": "These calculations missed their check against measurements, in every method. On 31 measured rates of molecules in water, ωB97M-V's barriers are 13 kJ/mol (17%) off on average, which is over a hundredfold in rate. It orders 49 of 53 clearly different pairs of molecules' rates rightly, but its differences are about as far off as the measured ones are large. Against 19 etch rates of Si, Ge and their compounds, each taken as one site's barrier, it's 27 kJ/mol (30%) off, and orders only 16 of 21 clear pairs rightly, so it doesn't predict selectivities. Its 22 activation energies are 30 kJ/mol (51%) too low on average. No molecule tested an oxidation, fluoride's attack on Si, or any bond of Si or Ge but Si–O, and nothing tested HfO₂, ZrO₂, a low-k film or any III–V compound but AlN. For Si–N bonds, ωB97M-V's barriers are 38 kJ/mol (40%) too low on average against six etch rates of silicon nitride, and they wrongly make it faster than silica in dilute HF. In our own tests, three new searches in place of the one, with an earlier and less thorough way of following them up, moved 102 barriers by 4 kJ/mol (6%) on average, 13 of them by over 10, and by at most 26. Converging and vibrating the structures again in a triple-zeta basis on every atom moved 21 smaller cases' barriers by 1.2 kJ/mol (1.4%) on average, and by at most 4. The forces leave out the grid's response. Adding it, on a finer grid, moved 34 structures' free energies by 0.3 kJ/mol on average (0.4% of a typical barrier), and by at most 3.", "separate_reactants": {"about": "The zero of every level is the cluster alone at 1 mol/L, and the etchant together with its waters at 1 mol/L, each in the continuum.", "cluster": {"centre": "Si2", "centre's_charge": 1.52, "centre's_neighbours": [{"atoms": "Si2–N4", "group": "NH(Si), which leaves", "length_ang": 1.731, "bond_order": 0.76, "charge": -1.2, "hydrogen_bonds_accepted": 0}, {"atoms": "Si2–N1", "group": "NH₂", "length_ang": 1.716, "bond_order": 0.82, "charge": -1.05, "hydrogen_bonds_accepted": 0, "angle_from_the_leaving_atom": 104}, {"atoms": "Si2–N3", "group": "NH₂", "length_ang": 1.718, "bond_order": 0.83, "charge": -1.05, "hydrogen_bonds_accepted": 0, "angle_from_the_leaving_atom": 120}, {"atoms": "Si2–H8", "group": "H", "length_ang": 1.487, "bond_order": 0.84, "charge": -0.22, "angle_from_the_leaving_atom": 106}], "highest_filled_eV": -9.382, "lowest_empty_eV": 0.957}, "etchant_with_its_waters": {"molecules": "H₃PO₄ + 3 H₂O", "highest_filled_eV": -11.023, "imaginary_modes_counted_as_real_per_cm": ["14i"]}}, "mechanism": "associative: the centre takes a new group, and the bond breaks afterwards", "lowest_path_found": [{"point": "the reactants' complex", "molecules": "Si₂H₁₀N₃⁺ + H₂PO₄⁻ + 3 H₂O", "free_energy_at_25_C_kJ_per_mol": {"ωB97M-V": 0.1, "PBE0-D3(BJ)": -11.0, "r²SCAN-D4": -7.1, "LC-ωPBE-D3(BJ)": -5.8, "ωB97M-V in C-PCM": 9.1}, "energy_without_thermal_terms_by_ωB97M-V_kJ_per_mol": -74.8, "centre": "Si2", "centre's_charge": 1.54, "centre's_neighbours": [{"atoms": "Si2–N4", "group": "NH(Si), which leaves", "length_ang": 1.691, "bond_order": 0.89, "charge": -1.18, "hydrogen_bonds_accepted": 0}, {"atoms": "Si2–N1", "group": "NH₃", "length_ang": 1.825, "bond_order": 0.59, "charge": -0.81, "hydrogen_bonds_accepted": 0, "angle_from_the_leaving_atom": 110}, {"atoms": "Si2–N3", "group": "NH₂", "length_ang": 1.724, "bond_order": 0.82, "charge": -1.01, "hydrogen_bonds_accepted": 1, "angle_from_the_leaving_atom": 110}, {"atoms": "Si2–H16", "group": "H", "length_ang": 1.473, "bond_order": 0.88, "charge": -0.16, "angle_from_the_leaving_atom": 111}]}, {"point": "saddle 1", "what": "Between the two ends of its descents, Si2–O10 forms.", "unstable_mode_per_cm": "84i", "that_mode_mostly_changes": ["Si2–O10"], "free_energy_at_25_C_kJ_per_mol": {"ωB97M-V": 4.2, "PBE0-D3(BJ)": -0.7, "r²SCAN-D4": -1.6, "LC-ωPBE-D3(BJ)": -0.9, "ωB97M-V in C-PCM": 9.0}, "energy_without_thermal_terms_by_ωB97M-V_kJ_per_mol": -78.8, "centre": "Si2", "centre's_charge": 1.49, "centre's_neighbours": [{"atoms": "Si2–N4", "group": "NH(Si), which leaves", "length_ang": 1.707, "bond_order": 0.85, "charge": -1.17, "hydrogen_bonds_accepted": 0}, {"atoms": "Si2–N1", "group": "NH₃", "length_ang": 1.858, "bond_order": 0.56, "charge": -0.78, "hydrogen_bonds_accepted": 0, "angle_from_the_leaving_atom": 111}, {"atoms": "Si2–N3", "group": "NH₂", "length_ang": 1.722, "bond_order": 0.84, "charge": -0.99, "hydrogen_bonds_accepted": 1, "angle_from_the_leaving_atom": 129}, {"atoms": "Si2–O10", "group": "O(P)", "length_ang": 2.366, "bond_order": 0.16, "charge": -1.01, "hydrogen_bonds_accepted": 1, "angle_from_the_leaving_atom": 79}, {"atoms": "Si2–H16", "group": "H", "length_ang": 1.489, "bond_order": 0.85, "charge": -0.21, "angle_from_the_leaving_atom": 103}]}, {"point": "intermediate 1", "what": "an adduct", "molecules": "Si₂H₁₂PN₃O₄ + 3 H₂O", "free_energy_at_25_C_kJ_per_mol": {"ωB97M-V": -31.9, "PBE0-D3(BJ)": -37.8, "r²SCAN-D4": -39.3, "LC-ωPBE-D3(BJ)": -37.7, "ωB97M-V in C-PCM": -32.8}, "energy_without_thermal_terms_by_ωB97M-V_kJ_per_mol": -110.8, "centre": "Si2", "centre's_charge": 1.5, "centre's_neighbours": [{"atoms": "Si2–N4", "group": "NH(Si), which leaves", "length_ang": 1.732, "bond_order": 0.78, "charge": -1.18, "hydrogen_bonds_accepted": 0}, {"atoms": "Si2–N1", "group": "NH₃", "length_ang": 2.027, "bond_order": 0.41, "charge": -0.77, "hydrogen_bonds_accepted": 0, "angle_from_the_leaving_atom": 90}, {"atoms": "Si2–N3", "group": "NH₂", "length_ang": 1.749, "bond_order": 0.76, "charge": -1.0, "hydrogen_bonds_accepted": 1, "angle_from_the_leaving_atom": 124}, {"atoms": "Si2–O10", "group": "O(P)", "length_ang": 1.815, "bond_order": 0.47, "charge": -0.97, "hydrogen_bonds_accepted": 0, "angle_from_the_leaving_atom": 90}, {"atoms": "Si2–H16", "group": "H", "length_ang": 1.478, "bond_order": 0.83, "charge": -0.24, "angle_from_the_leaving_atom": 120}]}, {"point": "saddle 2", "what": "Between the two ends of its descents, H17 moves from O12 to N3 and H28 moves from O11 to O12.", "unstable_mode_per_cm": "562i", "that_mode_mostly_changes": ["O11–H28", "O12–H28"], "free_energy_at_25_C_kJ_per_mol": {"ωB97M-V": -14.0, "PBE0-D3(BJ)": -28.4, "r²SCAN-D4": -34.2, "LC-ωPBE-D3(BJ)": -25.0, "ωB97M-V in C-PCM": -7.2}, "energy_without_thermal_terms_by_ωB97M-V_kJ_per_mol": -88.0, "centre": "Si2", "centre's_charge": 1.51, "centre's_neighbours": [{"atoms": "Si2–N4", "group": "NH(Si), which leaves", "length_ang": 1.729, "bond_order": 0.79, "charge": -1.17, "hydrogen_bonds_accepted": 0}, {"atoms": "Si2–N1", "group": "NH₃", "length_ang": 2.054, "bond_order": 0.39, "charge": -0.77, "hydrogen_bonds_accepted": 0, "angle_from_the_leaving_atom": 89}, {"atoms": "Si2–N3", "group": "NH₂", "length_ang": 1.774, "bond_order": 0.7, "charge": -0.96, "hydrogen_bonds_accepted": 1, "angle_from_the_leaving_atom": 123}, {"atoms": "Si2–O10", "group": "O(P)", "length_ang": 1.774, "bond_order": 0.51, "charge": -0.99, "hydrogen_bonds_accepted": 0, "angle_from_the_leaving_atom": 90}, {"atoms": "Si2–H16", "group": "H", "length_ang": 1.48, "bond_order": 0.83, "charge": -0.23, "angle_from_the_leaving_atom": 122}], "other_changing_bonds": [{"atoms": "N3–H17", "length_ang": 1.516, "bond_order": 0.26}, {"atoms": "O11–H28", "length_ang": 1.274, "bond_order": 0.37}, {"atoms": "O12–H17", "length_ang": 1.078, "bond_order": 0.58}, {"atoms": "O12–H28", "length_ang": 1.155, "bond_order": 0.48}]}, {"point": "intermediate 2", "what": "an adduct", "molecules": "Si₂H₁₂PN₃O₄ + 3 H₂O", "free_energy_at_25_C_kJ_per_mol": {"ωB97M-V": -65.7, "PBE0-D3(BJ)": -69.9, "r²SCAN-D4": -72.4, "LC-ωPBE-D3(BJ)": -73.0, "ωB97M-V in C-PCM": -58.8}, "energy_without_thermal_terms_by_ωB97M-V_kJ_per_mol": -151.1, "centre": "Si2", "centre's_charge": 1.52, "centre's_neighbours": [{"atoms": "Si2–N4", "group": "NH(Si), which leaves", "length_ang": 1.72, "bond_order": 0.81, "charge": -1.18, "hydrogen_bonds_accepted": 0}, {"atoms": "Si2–N1", "group": "NH₃", "length_ang": 1.981, "bond_order": 0.45, "charge": -0.77, "hydrogen_bonds_accepted": 0, "angle_from_the_leaving_atom": 93}, {"atoms": "Si2–N3", "group": "NH₃", "length_ang": 1.973, "bond_order": 0.45, "charge": -0.77, "hydrogen_bonds_accepted": 0, "angle_from_the_leaving_atom": 91}, {"atoms": "Si2–O8", "group": "O(P)", "length_ang": 1.671, "bond_order": 0.65, "charge": -0.99, "hydrogen_bonds_accepted": 0, "angle_from_the_leaving_atom": 123}, {"atoms": "Si2–H16", "group": "H", "length_ang": 1.476, "bond_order": 0.84, "charge": -0.21, "angle_from_the_leaving_atom": 123}]}, {"point": "saddle 3", "what": "Between the two ends of its descents, Si2–O11 forms and H25 moves from O11 to O9.", "unstable_mode_per_cm": "726i", "that_mode_mostly_changes": ["O11–H25", "O9–H25"], "free_energy_at_25_C_kJ_per_mol": {"ωB97M-V": -41.3, "PBE0-D3(BJ)": -45.9, "r²SCAN-D4": -50.0, "LC-ωPBE-D3(BJ)": -53.1, "ωB97M-V in C-PCM": -38.0}, "energy_without_thermal_terms_by_ωB97M-V_kJ_per_mol": -115.8, "centre": "Si2", "centre's_charge": 1.48, "centre's_neighbours": [{"atoms": "Si2–N4", "group": "NH(Si), which leaves", "length_ang": 1.783, "bond_order": 0.68, "charge": -1.19, "hydrogen_bonds_accepted": 0}, {"atoms": "Si2–N1", "group": "NH₃", "length_ang": 1.998, "bond_order": 0.43, "charge": -0.75, "hydrogen_bonds_accepted": 0, "angle_from_the_leaving_atom": 92}, {"atoms": "Si2–N3", "group": "NH₃", "length_ang": 1.955, "bond_order": 0.47, "charge": -0.75, "hydrogen_bonds_accepted": 0, "angle_from_the_leaving_atom": 94}, {"atoms": "Si2–O8", "group": "O(P)", "length_ang": 1.786, "bond_order": 0.48, "charge": -0.98, "hydrogen_bonds_accepted": 0, "angle_from_the_leaving_atom": 89}, {"atoms": "Si2–O11", "group": "OH", "length_ang": 1.902, "bond_order": 0.43, "charge": -0.76, "hydrogen_bonds_accepted": 2, "angle_from_the_leaving_atom": 176}, {"atoms": "Si2–H16", "group": "H", "length_ang": 1.501, "bond_order": 0.8, "charge": -0.26, "angle_from_the_leaving_atom": 96}], "other_changing_bonds": [{"atoms": "O9–H25", "length_ang": 1.182, "bond_order": 0.44}, {"atoms": "O11–H25", "length_ang": 1.234, "bond_order": 0.39}]}, {"point": "intermediate 3", "what": "an adduct", "molecules": "Si₂H₁₄PN₃O₅ + 2 H₂O", "free_energy_at_25_C_kJ_per_mol": {"ωB97M-V": -43.3, "PBE0-D3(BJ)": -48.9, "r²SCAN-D4": -54.9, "LC-ωPBE-D3(BJ)": -52.8, "ωB97M-V in C-PCM": -39.7}, "energy_without_thermal_terms_by_ωB97M-V_kJ_per_mol": -135.6, "centre": "Si2", "centre's_charge": 1.49, "centre's_neighbours": [{"atoms": "Si2–N4", "group": "NH(Si), which leaves", "length_ang": 1.832, "bond_order": 0.62, "charge": -1.15, "hydrogen_bonds_accepted": 1}, {"atoms": "Si2–N1", "group": "NH₃", "length_ang": 2.012, "bond_order": 0.42, "charge": -0.75, "hydrogen_bonds_accepted": 0, "angle_from_the_leaving_atom": 91}, {"atoms": "Si2–N3", "group": "NH₃", "length_ang": 2.023, "bond_order": 0.42, "charge": -0.75, "hydrogen_bonds_accepted": 0, "angle_from_the_leaving_atom": 177}, {"atoms": "Si2–O8", "group": "O(P)", "length_ang": 1.828, "bond_order": 0.48, "charge": -0.99, "hydrogen_bonds_accepted": 0, "angle_from_the_leaving_atom": 95}, {"atoms": "Si2–O11", "group": "OH", "length_ang": 1.749, "bond_order": 0.57, "charge": -0.89, "hydrogen_bonds_accepted": 1, "angle_from_the_leaving_atom": 96}, {"atoms": "Si2–H16", "group": "H", "length_ang": 1.505, "bond_order": 0.77, "charge": -0.27, "angle_from_the_leaving_atom": 94}]}, {"point": "saddle 4", "what": "Between the two ends of its descents, H29 moves from O6 to N4.", "unstable_mode_per_cm": "404i", "that_mode_mostly_changes": ["N4–H29", "O6–H29"], "free_energy_at_25_C_kJ_per_mol": {"ωB97M-V": -49.4, "PBE0-D3(BJ)": -57.6, "r²SCAN-D4": -61.9, "LC-ωPBE-D3(BJ)": -62.7, "ωB97M-V in C-PCM": -44.3}, "energy_without_thermal_terms_by_ωB97M-V_kJ_per_mol": -127.5, "note": "By ωB97M-V, with the thermal terms, it lies under a neighbouring minimum, and so is no barrier from that side.", "centre": "Si2", "centre's_charge": 1.49, "centre's_neighbours": [{"atoms": "Si2–N4", "group": "NH(Si), which leaves", "length_ang": 1.874, "bond_order": 0.57, "charge": -1.1, "hydrogen_bonds_accepted": 1}, {"atoms": "Si2–N1", "group": "NH₃", "length_ang": 2.006, "bond_order": 0.43, "charge": -0.76, "hydrogen_bonds_accepted": 0, "angle_from_the_leaving_atom": 91}, {"atoms": "Si2–N3", "group": "NH₃", "length_ang": 1.974, "bond_order": 0.45, "charge": -0.75, "hydrogen_bonds_accepted": 0, "angle_from_the_leaving_atom": 178}, {"atoms": "Si2–O8", "group": "O(P)", "length_ang": 1.817, "bond_order": 0.49, "charge": -1.0, "hydrogen_bonds_accepted": 0, "angle_from_the_leaving_atom": 93}, {"atoms": "Si2–O11", "group": "OH", "length_ang": 1.75, "bond_order": 0.57, "charge": -0.89, "hydrogen_bonds_accepted": 1, "angle_from_the_leaving_atom": 93}, {"atoms": "Si2–H16", "group": "H", "length_ang": 1.506, "bond_order": 0.77, "charge": -0.28, "angle_from_the_leaving_atom": 93}], "other_changing_bonds": [{"atoms": "N4–H29", "length_ang": 1.434, "bond_order": 0.3}, {"atoms": "O6–H29", "length_ang": 1.114, "bond_order": 0.53}]}, {"point": "intermediate 4", "what": "an adduct", "molecules": "Si₂H₁₄PN₃O₅ + 2 H₂O", "free_energy_at_25_C_kJ_per_mol": {"ωB97M-V": -80.0, "PBE0-D3(BJ)": -81.8, "r²SCAN-D4": -86.6, "LC-ωPBE-D3(BJ)": -90.6, "ωB97M-V in C-PCM": -75.1}, "energy_without_thermal_terms_by_ωB97M-V_kJ_per_mol": -178.8, "centre": "Si2", "centre's_charge": 1.5, "centre's_neighbours": [{"atoms": "Si2–N4", "group": "NH₂(Si), which leaves", "length_ang": 1.986, "bond_order": 0.44, "charge": -0.93, "hydrogen_bonds_accepted": 0}, {"atoms": "Si2–N1", "group": "NH₃", "length_ang": 1.952, "bond_order": 0.47, "charge": -0.77, "hydrogen_bonds_accepted": 0, "angle_from_the_leaving_atom": 174}, {"atoms": "Si2–N3", "group": "NH₃", "length_ang": 2.001, "bond_order": 0.45, "charge": -0.76, "hydrogen_bonds_accepted": 0, "angle_from_the_leaving_atom": 87}, {"atoms": "Si2–O8", "group": "O(P)", "length_ang": 1.732, "bond_order": 0.54, "charge": -1.0, "hydrogen_bonds_accepted": 0, "angle_from_the_leaving_atom": 86}, {"atoms": "Si2–O11", "group": "OH", "length_ang": 1.747, "bond_order": 0.57, "charge": -0.87, "hydrogen_bonds_accepted": 1, "angle_from_the_leaving_atom": 93}, {"atoms": "Si2–H16", "group": "H", "length_ang": 1.501, "bond_order": 0.79, "charge": -0.27, "angle_from_the_leaving_atom": 90}]}, {"point": "saddle 5", "what": "Between the two ends of its descents, Si2–N4 breaks.", "unstable_mode_per_cm": "94i", "that_mode_mostly_changes": ["Si2–N4"], "free_energy_at_25_C_kJ_per_mol": {"ωB97M-V": -60.4, "PBE0-D3(BJ)": -60.7, "r²SCAN-D4": -68.3, "LC-ωPBE-D3(BJ)": -67.0, "ωB97M-V in C-PCM": -45.1}, "energy_without_thermal_terms_by_ωB97M-V_kJ_per_mol": -154.9, "centre": "Si2", "centre's_charge": 1.54, "centre's_neighbours": [{"atoms": "Si2–N4", "group": "NH₂(Si), which leaves", "length_ang": 2.648, "bond_order": 0.15, "charge": -0.99, "hydrogen_bonds_accepted": 0}, {"atoms": "Si2–N1", "group": "NH₃", "length_ang": 1.952, "bond_order": 0.46, "charge": -0.75, "hydrogen_bonds_accepted": 0, "angle_from_the_leaving_atom": 86}, {"atoms": "Si2–N3", "group": "NH₃", "length_ang": 1.951, "bond_order": 0.47, "charge": -0.76, "hydrogen_bonds_accepted": 0, "angle_from_the_leaving_atom": 87}, {"atoms": "Si2–O8", "group": "O(P)", "length_ang": 1.701, "bond_order": 0.61, "charge": -0.99, "hydrogen_bonds_accepted": 0, "angle_from_the_leaving_atom": 79}, {"atoms": "Si2–O11", "group": "OH", "length_ang": 1.68, "bond_order": 0.69, "charge": -0.9, "hydrogen_bonds_accepted": 1, "angle_from_the_leaving_atom": 174}, {"atoms": "Si2–H16", "group": "H", "length_ang": 1.475, "bond_order": 0.83, "charge": -0.22, "angle_from_the_leaving_atom": 69}]}, {"point": "the products' complex", "molecules": "SiH₉PN₂O₅ + SiH₅N + 2 H₂O", "free_energy_at_25_C_kJ_per_mol": {"ωB97M-V": -95.3, "PBE0-D3(BJ)": -98.4, "r²SCAN-D4": -105.4, "LC-ωPBE-D3(BJ)": -102.5, "ωB97M-V in C-PCM": -87.2}, "energy_without_thermal_terms_by_ωB97M-V_kJ_per_mol": -177.7, "centre": "Si2", "centre's_charge": 1.58, "centre's_neighbours": [{"atoms": "Si2–N4", "group": "NH₂(Si), which leaves", "length_ang": 4.878, "bond_order": 0, "charge": -0.99, "hydrogen_bonds_accepted": 1}, {"atoms": "Si2–N1", "group": "NH₃", "length_ang": 1.947, "bond_order": 0.46, "charge": -0.77, "hydrogen_bonds_accepted": 0}, {"atoms": "Si2–N3", "group": "NH₃", "length_ang": 1.996, "bond_order": 0.43, "charge": -0.76, "hydrogen_bonds_accepted": 0}, {"atoms": "Si2–O8", "group": "O(P)", "length_ang": 1.66, "bond_order": 0.67, "charge": -0.99, "hydrogen_bonds_accepted": 0}, {"atoms": "Si2–O11", "group": "OH", "length_ang": 1.647, "bond_order": 0.77, "charge": -0.93, "hydrogen_bonds_accepted": 0}, {"atoms": "Si2–H16", "group": "H", "length_ang": 1.474, "bond_order": 0.85, "charge": -0.2}], "imaginary_modes_counted_as_real_per_cm": ["33i"]}], "another_path": {"mechanism": "associative: the centre takes a new group, and the bond breaks afterwards", "points": ["the reactants' complex", "saddle 1", "intermediate 1", "saddle 2", "intermediate 2", {"point": "saddle 6", "what": "Between the two ends of its descents, Si2–O11 forms.", "unstable_mode_per_cm": "51i", "that_mode_mostly_changes": ["Si2–O11"], "free_energy_at_25_C_kJ_per_mol": {"ωB97M-V": -37.1, "PBE0-D3(BJ)": -37.7, "r²SCAN-D4": -40.9, "LC-ωPBE-D3(BJ)": -42.6, "ωB97M-V in C-PCM": -35.9}, "energy_without_thermal_terms_by_ωB97M-V_kJ_per_mol": -120.0, "centre": "Si2", "centre's_charge": 1.51, "centre's_neighbours": [{"atoms": "Si2–N4", "group": "NH(Si), which leaves", "length_ang": 1.729, "bond_order": 0.76, "charge": -1.2, "hydrogen_bonds_accepted": 0}, {"atoms": "Si2–N1", "group": "NH₃", "length_ang": 1.958, "bond_order": 0.47, "charge": -0.76, "hydrogen_bonds_accepted": 0, "angle_from_the_leaving_atom": 99}, {"atoms": "Si2–N3", "group": "NH₃", "length_ang": 1.966, "bond_order": 0.45, "charge": -0.76, "hydrogen_bonds_accepted": 0, "angle_from_the_leaving_atom": 99}, {"atoms": "Si2–O8", "group": "O(P)", "length_ang": 1.693, "bond_order": 0.62, "charge": -0.98, "hydrogen_bonds_accepted": 0, "angle_from_the_leaving_atom": 101}, {"atoms": "Si2–O11", "group": "OH₂", "length_ang": 2.779, "bond_order": 0.09, "charge": -0.81, "hydrogen_bonds_accepted": 0, "angle_from_the_leaving_atom": 175}, {"atoms": "Si2–H16", "group": "H", "length_ang": 1.482, "bond_order": 0.84, "charge": -0.21, "angle_from_the_leaving_atom": 109}]}, {"point": "intermediate 5", "what": "an adduct", "molecules": "Si₂H₁₄PN₃O₅ + 2 H₂O", "free_energy_at_25_C_kJ_per_mol": {"ωB97M-V": -45.5, "PBE0-D3(BJ)": -46.6, "r²SCAN-D4": -50.4, "LC-ωPBE-D3(BJ)": -53.7, "ωB97M-V in C-PCM": -38.8}, "energy_without_thermal_terms_by_ωB97M-V_kJ_per_mol": -138.0, "centre": "Si2", "centre's_charge": 1.48, "centre's_neighbours": [{"atoms": "Si2–N4", "group": "NH(Si), which leaves", "length_ang": 1.773, "bond_order": 0.69, "charge": -1.19, "hydrogen_bonds_accepted": 0}, {"atoms": "Si2–N1", "group": "NH₃", "length_ang": 1.983, "bond_order": 0.45, "charge": -0.75, "hydrogen_bonds_accepted": 0, "angle_from_the_leaving_atom": 94}, {"atoms": "Si2–N3", "group": "NH₃", "length_ang": 1.965, "bond_order": 0.45, "charge": -0.75, "hydrogen_bonds_accepted": 0, "angle_from_the_leaving_atom": 94}, {"atoms": "Si2–O8", "group": "O(P)", "length_ang": 1.76, "bond_order": 0.52, "charge": -0.99, "hydrogen_bonds_accepted": 0, "angle_from_the_leaving_atom": 91}, {"atoms": "Si2–O11", "group": "OH₂", "length_ang": 1.981, "bond_order": 0.37, "charge": -0.71, "hydrogen_bonds_accepted": 0, "angle_from_the_leaving_atom": 177}, {"atoms": "Si2–H16", "group": "H", "length_ang": 1.496, "bond_order": 0.8, "charge": -0.26, "angle_from_the_leaving_atom": 98}]}, {"point": "saddle 7", "what": "Between the two ends of its descents, H25 moves from O11 to O9.", "unstable_mode_per_cm": "641i", "that_mode_mostly_changes": ["O11–H25", "O9–H25"], "free_energy_at_25_C_kJ_per_mol": {"ωB97M-V": -46.7, "PBE0-D3(BJ)": -52.0, "r²SCAN-D4": -57.5, "LC-ωPBE-D3(BJ)": -57.9, "ωB97M-V in C-PCM": -44.7}, "energy_without_thermal_terms_by_ωB97M-V_kJ_per_mol": -126.4, "note": "By ωB97M-V, with the thermal terms, it lies under a neighbouring minimum, and so is no barrier from that side.", "centre": "Si2", "centre's_charge": 1.49, "centre's_neighbours": [{"atoms": "Si2–N4", "group": "NH(Si), which leaves", "length_ang": 1.787, "bond_order": 0.67, "charge": -1.19, "hydrogen_bonds_accepted": 0}, {"atoms": "Si2–N1", "group": "NH₃", "length_ang": 1.977, "bond_order": 0.44, "charge": -0.75, "hydrogen_bonds_accepted": 0, "angle_from_the_leaving_atom": 93}, {"atoms": "Si2–N3", "group": "NH₃", "length_ang": 1.984, "bond_order": 0.44, "charge": -0.75, "hydrogen_bonds_accepted": 0, "angle_from_the_leaving_atom": 93}, {"atoms": "Si2–O8", "group": "O(P)", "length_ang": 1.795, "bond_order": 0.47, "charge": -0.98, "hydrogen_bonds_accepted": 0, "angle_from_the_leaving_atom": 88}, {"atoms": "Si2–O11", "group": "OH", "length_ang": 1.855, "bond_order": 0.47, "charge": -0.81, "hydrogen_bonds_accepted": 1, "angle_from_the_leaving_atom": 175}, {"atoms": "Si2–H16", "group": "H", "length_ang": 1.506, "bond_order": 0.79, "charge": -0.27, "angle_from_the_leaving_atom": 96}], "other_changing_bonds": [{"atoms": "O9–H25", "length_ang": 1.157, "bond_order": 0.47}, {"atoms": "O11–H25", "length_ang": 1.263, "bond_order": 0.37}]}, "intermediate 3", "saddle 4", "intermediate 4", "saddle 5", "the products' complex"]}, "net_reaction": {"about": "That bond's reaction with the neutral reagent, between separate molecules in the continuum with no explicit water, each at 1 mol/L but for water, which is pure. The form of N[SiH](N)OP(=O)(O)O that is used has NH₃(Si) and O(P) in place of the named form's NH₂(Si) and OH(P), since none was found that is clearly lower by ωB97M-V. Against eight measured equilibria, ωB97M-V's net reactions are 28 kJ/mol (109%) too favourable for the four in which HF replaces a borate's OH, and 6 (47%) off on average for the rest.", "smiles": "N[SiH](N)N[SiH3] + O=P(O)(O)O >> N[SiH3] + N[SiH](N)OP(=O)(O)O", "free_energy_at_25_C_kJ_per_mol": {"ωB97M-V": -59.0, "PBE0-D3(BJ)": -60.4, "r²SCAN-D4": -63.6, "LC-ωPBE-D3(BJ)": -62.2, "CCSD(T)": -58.7, "ωB97M-V in C-PCM": -51.5}, "energy_without_thermal_terms_by_ωB97M-V_kJ_per_mol": -69.5}, "starts_in_the_search": 9983, "series": ["Si–NHSiH₃, with NH₂ or H on the centre, in which what changes is the number of H groups on the centre", "SiH(NH₂)₂–NHSiH₃ with each etchant"], "structures_ang": {"the separate cluster": ["N -0.659 -1.493 -0.637", "Si -0.789 0.217 -0.692", "N -2.111 0.606 0.335", "N 0.803 0.772 -0.296", "Si 1.946 0.053 0.782", "H -1.496 -2.073 -0.642", "H 0.117 -1.971 -1.088", "H -1.130 0.868 -1.985", "H -2.544 1.525 0.260", "H -2.123 0.285 1.303", "H 1.072 1.676 -0.686", "H 3.010 1.050 1.065", "H 1.311 -0.352 2.064", "H 2.592 -1.163 0.217"], "the reactants' complex": ["N -1.450 1.601 0.203", "Si -1.783 0.381 -1.114", "N -1.193 1.206 -2.508", "N -0.878 -1.018 -0.829", "Si -1.329 -2.522 -0.087", "O 2.055 -0.260 -1.062", "P 2.179 1.341 -0.922", "O 1.525 1.803 -2.304", "O 3.608 1.774 -0.907", "O 1.306 1.795 0.232", "O -1.667 0.096 2.575", "O 1.041 0.180 2.425", "O 2.505 -1.831 1.087", "H -0.414 1.806 0.227", "H -1.953 2.491 0.100", "H -3.226 0.104 -1.018", "H -1.589 2.132 -2.693", "H -1.214 0.670 -3.379", "H 0.129 -0.910 -1.013", "H -0.565 -2.754 1.164", "H -2.778 -2.458 0.216", "H -1.063 -3.663 -0.999", "H 2.286 -0.789 -0.252", "H 0.546 1.597 -2.382", "H 3.428 -1.978 1.347", "H -1.932 0.495 3.417", "H -1.684 1.197 1.140", "H 1.496 -0.628 2.113", "H 1.155 0.805 1.666", "H -0.674 0.055 2.605", "H 2.134 -2.718 0.950"], "saddle 1": ["N -0.351 2.312 -1.227", "Si -0.912 0.620 -1.752", "N 0.435 -0.344 -2.219", "N -2.333 0.165 -0.923", "Si -2.700 -0.164 0.742", "O 2.367 0.300 1.078", "P 0.853 0.715 1.365", "O 0.675 2.206 1.363", "O 0.616 0.165 2.826", "O -0.043 -0.001 0.360", "O 2.912 0.812 -1.468", "O 0.312 -2.706 0.400", "O 0.782 -2.435 3.061", "H -1.116 2.987 -1.349", "H -0.016 2.396 -0.235", "H -1.432 1.031 -3.085", "H 0.741 -1.104 -1.615", "H 0.644 -2.684 2.110", "H -3.157 0.198 -1.526", "H -2.202 -1.459 1.256", "H -2.321 0.923 1.675", "H -4.190 -0.247 0.769", "H 0.420 -0.653 -3.192", "H 0.418 2.642 -1.824", "H 0.121 -1.736 0.346", "H 2.932 1.768 -1.629", "H 2.642 0.499 0.130", "H 0.700 -0.838 2.939", "H -0.533 -3.140 0.210", "H 2.055 0.499 -1.862", "H 1.681 -2.730 3.277"], "intermediate 1": ["N -0.142 1.726 -2.721", "Si -0.524 0.372 -1.262", "N -0.480 1.684 -0.106", "N -1.952 -0.139 -2.098", "Si -3.028 -1.414 -1.642", "O -0.305 -1.114 2.506", "P -0.130 -1.655 1.129", "O 1.367 -1.859 0.714", "O -0.759 -3.120 1.092", "O -0.854 -0.859 0.031", "O 3.020 -0.133 1.564", "O 2.237 2.177 0.375", "O 1.733 -0.108 3.993", "H 0.724 2.237 -2.526", "H -0.006 1.263 -3.625", "H 0.782 -0.227 -1.607", "H 1.258 2.027 0.237", "H -0.773 2.612 -0.410", "H -2.211 0.347 -2.954", "H -3.736 -1.178 -0.358", "H -4.059 -1.494 -2.713", "H -2.369 -2.743 -1.553", "H -0.892 1.490 0.805", "H -0.875 2.431 -2.859", "H -0.850 -3.506 0.203", "H 2.709 -0.061 2.499", "H 2.047 -1.140 1.037", "H 2.779 0.736 1.147", "H 2.295 2.944 0.965", "H 0.963 -0.511 3.518", "H 2.029 -0.785 4.619"], "saddle 2": ["N -0.366 1.965 -2.574", "Si -0.430 0.278 -1.405", "N -0.186 1.346 -0.009", "N -1.996 -0.081 -2.045", "Si -2.977 -1.438 -1.610", "O -0.336 -0.978 2.057", "P 0.131 -1.797 0.877", "O 1.617 -2.028 0.759", "O -0.512 -3.278 0.953", "O -0.464 -1.214 -0.446", "O 3.074 -0.068 1.706", "O 2.348 1.784 0.315", "O 1.366 0.167 3.771", "H 0.514 2.473 -2.437", "H -0.401 1.717 -3.568", "H 0.812 -0.098 -2.117", "H 1.290 1.633 0.178", "H -0.616 2.271 -0.065", "H -2.416 0.556 -2.719", "H -3.331 -1.491 -0.169", "H -4.247 -1.290 -2.375", "H -2.388 -2.751 -1.979", "H -0.461 0.922 0.881", "H -1.123 2.639 -2.414", "H -1.477 -3.276 1.064", "H 2.600 0.065 2.572", "H 2.583 -0.855 1.307", "H 2.723 0.923 0.987", "H 2.464 2.622 0.792", "H 0.697 -0.294 3.191", "H 1.508 -0.427 4.523"], "intermediate 2": ["N 0.496 1.828 -1.337", "Si 1.239 0.154 -0.580", "N 2.060 -1.419 0.281", "N 0.277 -0.849 -1.592", "Si -0.899 -0.549 -2.833", "O -0.461 2.302 2.386", "P -0.583 0.939 1.769", "O 0.746 0.642 0.940", "O -0.501 -0.131 2.956", "O -1.777 0.675 0.892", "O -2.410 -1.865 0.277", "O -0.255 -2.534 1.776", "O 1.130 3.825 0.739", "H 0.829 2.613 -0.746", "H -0.528 1.905 -1.323", "H 2.583 0.634 -0.959", "H 2.546 -2.041 -0.374", "H 2.756 -1.120 0.971", "H 0.393 -1.850 -1.430", "H -2.020 0.295 -2.347", "H -1.421 -1.861 -3.277", "H -0.302 0.160 -3.996", "H 1.359 -1.983 0.793", "H 0.803 2.026 -2.295", "H -1.069 -2.453 1.212", "H -2.230 -0.906 0.478", "H -3.250 -2.063 0.717", "H -0.415 -1.069 2.621", "H -0.361 -3.351 2.286", "H 0.541 3.354 1.381", "H 0.723 4.695 0.616"], "saddle 3": ["N 2.041 -0.466 1.420", "Si 0.786 -0.769 -0.105", "N -0.609 -1.085 -1.438", "N 1.797 0.191 -1.217", "Si 1.772 1.881 -1.484", "O -0.208 2.195 2.437", "P -1.052 1.274 1.429", "O -0.058 0.731 0.371", "O -1.477 0.080 2.309", "O -2.153 2.061 0.796", "O -0.343 -1.671 1.131", "O -2.338 1.378 -1.875", "O -2.629 -2.985 0.175", "H 2.909 -0.988 1.271", "H 2.302 0.522 1.481", "H 1.429 -2.093 -0.398", "H -1.280 -1.817 -1.180", "H -0.177 -1.373 -2.320", "H -1.833 -2.606 0.608", "H 2.845 2.207 -2.467", "H 0.497 2.403 -2.054", "H 2.041 2.693 -0.263", "H -2.433 -3.930 0.084", "H 2.482 -0.337 -1.754", "H -0.956 -0.875 1.847", "H 0.115 -2.343 1.658", "H 1.689 -0.734 2.344", "H -2.301 1.665 -0.931", "H -1.692 1.947 -2.322", "H -1.162 -0.235 -1.640", "H -0.004 3.078 2.086"], "intermediate 3": ["N -2.417 1.051 -0.480", "Si -0.450 0.657 -0.631", "N -0.189 2.640 -0.936", "N -0.764 -1.131 -0.378", "Si -0.982 -2.126 -1.778", "O 2.207 1.496 1.247", "P 2.649 0.713 -0.062", "O 1.353 0.466 -0.864", "O 3.199 -0.700 0.401", "O 3.730 1.431 -0.784", "O -0.294 1.052 1.065", "O 1.201 -2.186 1.189", "O -0.461 -0.944 3.023", "H -2.837 0.546 0.306", "H -2.922 0.755 -1.321", "H -0.619 0.585 -2.125", "H -0.924 3.045 -1.523", "H 0.690 2.796 -1.437", "H 0.204 -1.501 2.560", "H 0.244 -2.091 -2.613", "H -1.221 -3.528 -1.344", "H -2.128 -1.731 -2.646", "H -0.003 -0.601 3.805", "H -1.454 -1.336 0.350", "H 2.480 -1.327 0.736", "H -0.454 0.326 1.707", "H -2.652 2.038 -0.332", "H 1.271 -3.144 1.058", "H 0.498 -1.856 0.534", "H -0.147 3.200 -0.079", "H 1.193 1.404 1.353"], "saddle 4": ["N 2.050 0.572 -0.523", "Si 0.170 -0.112 -0.374", "N 0.808 -1.694 0.619", "N -0.486 1.401 -1.264", "Si -0.501 1.345 -3.011", "O -2.849 1.183 -0.379", "P -2.930 -0.366 -0.143", "O -1.471 -0.882 -0.254", "O -3.889 -1.062 -1.048", "O -3.421 -0.594 1.350", "O 0.086 0.648 1.200", "O -1.550 -0.131 3.123", "O 3.644 -1.131 1.344", "H 2.395 0.510 -1.485", "H 2.724 0.063 0.068", "H 0.425 -0.860 -1.655", "H 0.730 -2.535 0.041", "H 1.785 -1.637 0.943", "H 3.872 -0.805 2.229", "H 0.842 1.095 -3.597", "H -1.420 0.268 -3.446", "H -0.995 2.646 -3.531", "H 4.389 -1.694 1.084", "H -0.102 2.287 -0.922", "H -2.730 -0.413 2.066", "H -0.861 0.132 2.447", "H 2.121 1.557 -0.249", "H -1.227 -0.956 3.517", "H -1.841 1.412 -0.794", "H 0.231 -1.855 1.450", "H 0.000 1.611 1.192"], "intermediate 4": ["N 0.110 1.924 -1.580", "Si 0.835 0.465 -0.505", "N 0.605 -0.720 -2.101", "N 1.498 -1.147 0.446", "Si 1.602 -1.008 2.239", "O -2.542 0.955 -1.469", "P -2.279 0.000 -0.329", "O -0.746 -0.025 0.005", "O -2.781 -1.413 -0.502", "O -2.933 0.561 1.028", "O 0.968 1.458 0.926", "O -1.293 2.438 1.987", "O -0.580 -2.997 -0.591", "H 0.239 2.818 -1.097", "H -0.911 1.797 -1.730", "H 2.224 0.768 -0.986", "H -0.049 -0.353 -2.799", "H 1.491 -0.876 -2.591", "H -1.446 -2.509 -0.547", "H 2.686 -0.072 2.586", "H 0.290 -0.619 2.782", "H 1.955 -2.362 2.732", "H -0.793 -3.906 -0.843", "H 2.420 -1.399 0.070", "H -2.389 1.302 1.426", "H -0.421 2.099 1.640", "H 0.559 2.019 -2.496", "H -1.214 2.409 2.952", "H 0.879 -1.943 0.211", "H 0.235 -1.645 -1.830", "H 1.780 1.982 0.966"], "saddle 5": ["N 1.922 -0.040 1.231", "Si 0.006 0.229 0.975", "N -1.848 0.725 0.628", "N 0.610 2.775 0.569", "Si 0.877 3.305 -1.075", "O -1.640 -1.010 -1.720", "P -0.218 -0.560 -1.981", "O 0.305 0.232 -0.700", "O 0.759 -1.826 -2.092", "O 0.018 0.261 -3.208", "O -0.320 -1.363 1.400", "O -2.480 -2.570 0.263", "O 1.142 -3.266 0.125", "H 2.138 -0.288 2.203", "H 2.468 0.800 1.015", "H -0.038 0.986 2.241", "H -2.457 0.521 1.427", "H -1.954 1.724 0.426", "H 0.655 -4.103 0.148", "H -0.365 3.066 -1.840", "H 2.016 2.544 -1.633", "H 1.205 4.755 -1.174", "H 0.849 -2.403 -1.280", "H -0.182 3.224 1.037", "H -2.198 -2.092 -0.564", "H 0.641 -2.655 0.720", "H 2.294 -0.789 0.638", "H -2.246 -3.499 0.117", "H 1.414 2.887 1.192", "H -2.209 0.212 -0.192", "H -1.166 -1.783 1.104"], "the products' complex": ["N 1.946 -0.515 1.271", "Si 1.320 -0.459 -0.571", "N 0.694 -0.320 -2.461", "N -1.385 3.282 1.003", "Si 0.242 3.457 0.367", "O -1.884 -1.605 0.315", "P -1.691 -0.151 -0.056", "O -0.121 0.169 -0.037", "O -2.207 0.722 1.167", "O -2.272 0.307 -1.357", "O 1.526 -2.088 -0.698", "O -0.192 -2.259 2.378", "O -0.768 -3.280 -1.528", "H 1.308 -1.112 1.829", "H 1.959 0.415 1.703", "H 2.399 0.481 -0.925", "H 0.447 0.646 -2.698", "H 1.431 -0.606 -3.114", "H -1.497 3.620 1.963", "H 0.719 4.866 0.388", "H 0.239 2.980 -1.033", "H 1.153 2.645 1.206", "H 0.074 -3.183 2.258", "H -2.105 3.744 0.439", "H -1.918 1.702 1.107", "H 0.798 -2.611 -1.120", "H 2.891 -0.901 1.361", "H -0.835 -2.083 1.646", "H -1.282 -2.763 -0.856", "H -0.130 -0.890 -2.681", "H -0.858 -4.208 -1.266"], "saddle 6": ["N 1.542 -0.576 0.033", "Si 0.541 0.866 0.901", "N -0.535 2.489 1.172", "N 0.742 0.394 2.552", "Si -0.287 -0.660 3.450", "O -2.111 -0.006 -1.677", "P -1.678 -0.838 -0.504", "O -0.917 0.091 0.528", "O -2.953 -1.326 0.349", "O -0.876 -2.080 -0.777", "O 0.035 1.739 -1.688", "O 1.853 0.009 -2.883", "O 0.389 -2.264 -3.151", "H 1.807 -0.348 -0.938", "H 2.413 -0.735 0.547", "H 1.652 1.766 0.516", "H -1.418 2.315 1.662", "H -0.768 2.913 0.268", "H 2.529 0.108 -3.569", "H -0.396 -2.010 2.837", "H -1.673 -0.135 3.584", "H 0.290 -0.806 4.810", "H -0.284 -2.234 -3.848", "H 1.550 0.768 3.047", "H -3.596 -0.620 0.532", "H -0.791 1.224 -1.833", "H 1.027 -1.465 -0.008", "H 1.350 -0.819 -3.103", "H 0.706 1.260 -2.220", "H -0.020 3.193 1.709", "H -0.120 -2.214 -2.298"], "intermediate 5": ["N 1.444 -0.103 0.669", "Si 0.448 -0.453 -1.010", "N -0.730 -0.965 -2.497", "N 1.442 0.640 -1.991", "Si 1.201 2.319 -2.232", "O -0.470 2.112 1.513", "P -1.552 1.422 0.514", "O -0.688 0.845 -0.664", "O -2.105 0.264 1.324", "O -2.504 2.447 -0.005", "O -0.749 -1.598 0.077", "O 0.428 -2.737 2.166", "O -0.825 -0.737 3.516", "H 2.413 0.110 0.421", "H 1.091 0.699 1.204", "H 1.255 -1.699 -1.199", "H -1.505 -1.570 -2.210", "H -0.205 -1.471 -3.216", "H -1.494 -0.947 4.184", "H 2.333 2.832 -3.056", "H -0.054 2.658 -2.959", "H 1.181 3.116 -0.972", "H -1.324 -0.326 2.765", "H 2.269 0.233 -2.422", "H -1.401 -1.042 0.599", "H -0.295 -2.171 0.759", "H 1.470 -0.904 1.307", "H -0.039 -2.116 2.785", "H 0.170 -3.631 2.438", "H -1.141 -0.145 -2.951", "H -0.067 2.916 1.144"], "saddle 7": ["N -1.255 -1.411 -2.361", "Si 0.141 -1.123 -0.992", "N 1.402 -0.867 0.519", "N 1.205 -0.250 -2.131", "Si 1.261 1.431 -2.444", "O -0.982 2.286 1.072", "P -1.690 1.060 0.362", "O -0.653 0.441 -0.616", "O -1.938 -0.044 1.448", "O -2.924 1.558 -0.305", "O -1.042 -1.891 0.212", "O -0.245 -0.203 3.651", "O 1.240 1.621 2.310", "H -1.484 -0.544 -2.854", "H -0.939 -2.078 -3.070", "H 0.730 -2.485 -1.252", "H 1.198 -1.456 1.332", "H 1.443 0.098 0.868", "H 0.826 1.004 2.966", "H 2.346 1.675 -3.438", "H 0.011 1.992 -3.031", "H 1.575 2.273 -1.254", "H 1.673 2.319 2.824", "H 1.893 -0.822 -2.617", "H -1.557 -1.032 0.982", "H -0.721 -2.690 0.654", "H -2.128 -1.779 -1.972", "H -0.924 -0.138 2.940", "H -0.696 0.083 4.459", "H 2.347 -1.106 0.209", "H -0.110 2.075 1.530"]}, "run_times": ["search by a learned potential (OrbMol-v2) plus a model of solvation (31 atoms): 741 s on 32 vCPUs (AMD EPYC).", "convergence of saddles, with the descents to their ends, by B3LYP-D4 in C-PCM water, in PySCF, 7 runs (31 atoms): 726 to 1,168 s each on 16 vCPUs (AMD EPYC, Intel Xeon).", "relaxation of the lowest candidates by B3LYP-D4 in C-PCM water, in PySCF, 8 runs (31 atoms): 44 to 967 s each on 16 vCPUs (AMD EPYC, Intel Xeon).", "vibrations by B3LYP-D4 in C-PCM water, in PySCF, 14 runs (31 atoms): 568 to 1,126 s each on 32 vCPUs (AMD EPYC, Intel Xeon).", "def2-TZVPD single points in PySCF, in four functionals in SMD water, and in ωB97M-V also in C-PCM and a vacuum, 15 runs (31 atoms): 623 to 877 s each on 8 vCPUs (AMD EPYC).", "search by a learned potential (OrbMol-v2) plus a model of solvation, 3 runs (14 to 17 atoms): 139 to 428 s each on 16 vCPUs (AMD EPYC, Intel Xeon).", "relaxation of the lowest candidates by B3LYP-D4 in C-PCM water, in PySCF, 5 runs (7 to 17 atoms): 19 to 276 s each on 4 vCPUs (AMD EPYC, Intel Xeon).", "vibrations by B3LYP-D4 in C-PCM water, in PySCF, 3 runs (7 to 14 atoms): 32 to 225 s each on 4 vCPUs (AMD EPYC).", "vibrations by B3LYP-D4 in C-PCM water, in PySCF, 2 runs (15 to 17 atoms): 135 to 212 s each on 16 vCPUs (AMD EPYC).", "search by a learned potential (OrbMol-v2) plus a model of solvation, 2 runs (7 to 8 atoms): 22 to 161 s each on 4 vCPUs (AMD EPYC).", "def2-TZVPD single points in PySCF, in four functionals in SMD water, and in ωB97M-V also in C-PCM and a vacuum, 5 runs (7 to 17 atoms): 45 to 222 s each on 4 vCPUs (AMD EPYC, Intel Xeon)."]}